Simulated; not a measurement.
{"formula": "Ca3ZnAl3Ge2", "space_group": "P-62m", "property": "optical response and colour of a metal", "method": {"name": "r²SCAN", "program": "dft", "known_error": "In our tests on 21 metals, its reflectance near 633 nm missed the measured one by 4 percentage points in the median, but by 19 to 28 in copper, TiN and AuAl₂, and in an earlier test by 38 in VN."}, "notes": ["The spectrum is that of independent particles, without local fields or spin–orbit coupling. The free electrons' damping isn't calculated, but taken as 0.1 eV. The transitions between bands are smeared by 0.1 eV, and their lifetimes, which would smooth peaks and dips, are left out.", "A reflectance is a flat surface's at normal incidence, and the colour is that of its mirror reflection in daylight. They and ε are means over polarisations. The film is free-standing and has that mean ε, and the sunlight is AM1.5G. The sphere is far smaller than the wavelength, and a value for a range is a mean over photon energy. The dip is the lowest clear local minimum from 390 to 750 nm, and its place is only rough.", "The lowest plasmon is taken as the first energy at which ε₁ rises through zero with an ε₂ under 2, or under 5 if that zero is sharp. The strongest peak of energy loss can lie far higher. Over 8 eV ε₁ often grazes zero, so the plasmon can be many eV wide, and another zero could have counted. Its energy hasn't been tested against measurement."], "values": {"unscreened_plasma_energy_of_free_electrons_eV": 3.21, "least_unscreened_plasma_energy_over_polarisations_eV": 3.05, "polarisation_of_plasmon_and_onset": "none, as they are those of the mean ε", "lowest_plasmon_eV": 13.85, "interband_onset_eV": null, "reflectance_percent": {"450 nm": 57, "550 nm": 58, "633 nm": 59, "650 nm": 60}, "permittivity_at_633_nm": {"ε1": -0.7, "ε2": 28}, "dip_in_reflectance": {"wavelength_nm": 500, "reflectance_percent": 56}, "interband_ε2": {"0.5 eV": 22, "0.75 eV": 9.5, "1 eV": 19, "1.25 eV": 36, "1.5 eV": 33, "2 eV": 27, "3 eV": 18, "5 eV": 5.1}, "plasmonic_quality_−ε1/ε2_at_633_nm": 0.02, "colour_CIELAB": {"L*": 81, "a*": 1, "b*": 1, "C*": 1}, "sunlight_absorbed_by_an_opaque_piece_percent": 43, "daylight_through_a_10_nm_film_percent": 18, "width_of_hyperbolic_range_eV": 0.0, "absorption_of_a_small_sphere_in_water_um2_per_um3": {"400 to 700 nm": 13, "700 to 1350 nm": 3.2}, "mean_interband_ε2_from_800_to_2500_nm": 24}, "structure": {"cell": {"a": 7.031, "c": 4.371}, "sites": [["Ca", "3f", 0.4191, 0, 0], ["Zn", "1a", 0, 0, 0], ["Al", "3g", 0.7616, 0, 0.5], ["Ge", "2d", "1/3", "2/3", 0.5]], "relaxed_in": "r²SCAN", "starting_structure": "a calculated one from the Alexandria database"}, "ground_state": {"method": "r²SCAN", "program": "dft", "energy_above_hull_meV_per_atom": 9, "magnetic_order": "none"}, "notes_on_the_results": {"notes": ["The free electrons' plasma energy is 3.21 eV (3.3 across c and 3.1 along c). The mean ε₁ first rises through zero at 0.67 eV, but with an ε₂ of 13 that is too damped to count as a plasmon. The lowest zero that is sharp, or has little loss, is the plasmon at 13.85 eV.", "Up to 8 eV, the mean ε₂ of the transitions between bands has a local peak of 36 at 1.3 eV. It is already over 1 at 0.3 eV, the lowest energy that is looked at, so no onset is given. A clear window, in which it stays under 1 just above the plasmon, is looked for only where the plasmon lies under 5 eV.", "The absorption of a small sphere of it in water has no strong, clear peak between 0.5 and 5 eV, but rises to 104 μm² per μm³ by 5 eV. The sphere's plasmon needs ε₁ near −3.5 and a small ε₂.", "From 3.54 eV to 4.39 eV, ε₁ is negative for one polarisation and positive for another, and that is the widest of several such stretches. But to count as hyperbolic it has to be larger in size than ε₂ in both, and no such range is 0.05 eV wide. Within that stretch it comes nearest at 4.08 eV, where ε is −8.5 + 7.3i across c and 3.1 + 9.2i along c."]}, "run_times": {"this_property": ["r²SCAN single point with independent-particle optics (9 atoms, 360 k-points, 110 bands, k·p interpolation between the k-points): 90 s on 4 vCPUs (AMD EPYC)."]}}